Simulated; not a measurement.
{"formula": "K3In(IO3)6", "space_group": "P-1", "property": "band gap", "method": {"name": "HSE06, without phonons or spin–orbit coupling, but for the values that name the coupling", "program": "dft"}, "notes": ["HSE06's band edges were sought on its k-mesh, at points where the ground state's bands lie at or near their edges, and where its own levels pointed to a narrower gap. So a place that symmetry doesn't fix is usually taken from those bands, and is only rough.", "The change that spin–orbit coupling makes to the gap is from HSE06 made self-consistent with it.", "Coordinates of k are in the reciprocal axes of the conventional cell."], "values": {"band_gap_eV": 4.68, "gap_type": "indirect", "valence_top_at": "zone-boundary point k = (−0.5, 0.5, 0.5)", "conduction_bottom_at": "near k = (−0.24, 0.26, 0.55)", "least_direct_gap_eV": 4.76, "least_direct_gap_at": "near k = (0.32, −0.38, 0.43)", "band_gap_with_spin_orbit_eV": 4.64, "least_direct_gap_with_spin_orbit_eV": 4.72}, "structure": {"cell": {"a": 6.938, "b": 7.066, "c": 10.648, "alpha": 98, "beta": 108.84, "gamma": 102.73}, "sites": [["K", "1a", 0, 0, 0], ["K", "2i", 0.3717, 0.0371, 0.7919], ["In", "1g", 0, 0.5, 0.5], ["I", "2i", 0.1382, 0.5592, 0.8798], ["I", "2i", 0.2171, 0.9673, 0.3977], ["I", "2i", 0.4386, 0.4652, 0.3056], ["O", "2i", 0.0049, 0.8559, 0.2347], ["O", "2i", 0.0555, 0.6159, 0.7097], ["O", "2i", 0.1109, 0.421, 0.0997], ["O", "2i", 0.115, 0.8189, 0.5043], ["O", "2i", 0.298, 0.807, 0.971], ["O", "2i", 0.312, 0.4639, 0.5408], ["O", "2i", 0.3893, 0.1968, 0.2637], ["O", "2i", 0.4133, 0.8473, 0.3765], ["O", "2i", 0.4418, 0.4625, 0.8144]], "relaxed_in": "r²SCAN", "starting_structure": "a measured one from the Crystallography Open Database"}, "ground_state": {"method": "r²SCAN", "program": "dft", "energy_above_hull_meV_per_atom": 0, "band_gap_eV": 3.8, "band_gap_with_spin_orbit_eV": 3.76, "magnetic_order": "none"}, "notes_on_the_results": {"notes": ["At their nearest, the two edges' k-points lie 0.29 Å⁻¹ apart."], "on_the_method": {"known_error": "In our tests on crystals other than halides to which it gave 4 to 6 eV, HSE06 missed 14 measured band gaps by 0.4 eV on average, nearly always too narrow, and 28 edges of absorption by as much, either way."}}, "run_times": {"this_property": ["HSE06 single point with band energies, 2 runs (28 atoms): 31 s (12 k-points, bands at 3 k-points) and 55 s (18 k-points, bands at 9 k-points) on 16 vCPUs (AMD EPYC).", "HSE06+SOC single point with band energies (28 atoms, 12 k-points, bands at 3 k-points): 3.2 min on 32 vCPUs (AMD EPYC).", "Together these used 2.1 vCPU-hours."]}}